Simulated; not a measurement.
{"step": "cyclo[CH2CH2CH2CH2CH]* → cyclo[CH2CH2CH2CHCH]* + H*", "face": "RuAl(110)", "about": "Part of a network of reactions for the thermal atomic layer deposition of RuAl on itself. The slab was cut from the crystal at rev-vdW-DF2's lattice (a = 2.993 Å), and is 6.3 Å thick, with its lowest 50% of atoms held and Al and Ru outermost. In rev-vdW-DF2 its surface energy is 42% above that of the lowest face that was tried, (100), at chemical potentials midway between those of the film's equilibria with its two neighbouring solids. In rev-vdW-DF2's tests of this slab with Cl, CO and an adatom, a finer k-mesh than the energies' moved an energy of adsorption by up to 0.007 eV (0.4%), a wider cell (where the site was the same) by 0.01 eV (0.6%), and more held layers by 0.05 eV (2.7%), where the percentages are of those energies' mean size. The clean slab has no moment in rev-vdW-DF2, but r²SCAN+rVV10 has a magnetic state that is 1 meV an atom lower, which isn't used.", "method": "Plane-wave PAW DFT in our DFT code. rev-vdW-DF2 made the structures and vibrations, from starts that learned potentials proposed, and r²SCAN+rVV10, optB88-vdW and RPBE are single points on those structures. optB88-vdW is close kin to rev-vdW-DF2, so their agreement shows little, and RPBE has no dispersion, so it binds large fragments too weakly. A star marks what is adsorbed. Each fragment is alone in its cell on a clean face, where a film that grows is crowded and rough. Energies are electronic, with no zero-point energy unless they say so. The slab is Al32Ru32, with its lowest 32 atoms held, in a cell of 1.01 nm² by 25 Å, with a dipole correction. Its k-mesh is 2×2 shifted for structures and 3×3 for energies, which are extrapolated from a Gaussian smearing of 0.2 eV. Each energy had a search for lower electronic states. rev-vdW-DF2's also tested for a magnet, and the other methods have spin only where it found one. Wavenumbers are with the slab held still, so by the reduced mass the stretch of a bond to one of its atoms is too low, by up to about half where that atom is much the lighter. Reactants and products are each at their lowest found, and apart, from runs that aren't among those timed here. Atoms count as bonded within 1.22 times the sum of their covalent radii plus 0.1 Å, and hollows of different stacking aren't told apart.", "search": "The learned potential PET-MAD began 18 scans and 40 guesses with the bonds half made, and refined the lowest, which it also tried at 24 other places. Another learned potential climbed from 32 copies of the lowest tops. DFT tried 4 of the lowest paths, and a lower one may exist. Moves between sites and conformers are taken to be faster than the step. One calculator jumped between all these structures, which is the likely cause of any warning on its trajectory's energy.", "known_errors": ["Against 15 barriers of small molecules on Ru, Rh, Ir and NiAl, derived from measurements (three are those of functionals that match molecular beams, one of them RPBE), the mean absolute error was 0.41 eV (46% of the mean size) in rev-vdW-DF2, 0.50 (55%) in r²SCAN+rVV10, 0.35 (39%) in optB88-vdW and 0.16 (18%) in RPBE. On average rev-vdW-DF2 put the 7 from the gas 0.56 eV (77%) too low, the 5 splittings on the surface 0.29 eV (31%) too low and the 3 recombinations 0.28 eV (22%) too high. In rev-vdW-DF2, 29 differences between them of over 0.2 eV (0.87 on average) were 58% off, and 86% had the right sign. So rev-vdW-DF2 missed our pass mark (0.2 eV and 25%, with differences under 50% off and 85% right in sign). RPBE met it. Trends between faces are barely tested. No measured case had a halogen, a precursor or a large ligand, or was on Mo or a silicide.", "A random 162 steps were searched again on PET-MAD alone, about three times as hard and from another seed. In rev-vdW-DF2 its top was over 0.1 eV lower (about 14% of a typical barrier) in 24, and that much higher in 11. Only 10 of the lower ones were converged saddles that lead to the products, and those were at most 0.5 eV lower.", "As a test of the program alone, VASP made r²SCAN+rVV10 single points on the same structures for 1099 steps of smaller fragments without spin. Its barriers differed from our DFT code's by a mean 0.004 eV (0.6% of their mean size), and by at most 0.03."], "outcome": "The top is a saddle that was converged on DFT's forces, with a negative curvature along its mode. DFT relaxations from its two sides gave the structures before and after it. Those could stop at 0.05 eV/Å, so either may be a shelf and no true minimum.", "top_above_the_reactants_eV": {"rev-vdW-DF2": 0.07, "r²SCAN+rVV10": 0.07, "optB88-vdW": 0.09, "RPBE": 0.1, "range": "0.03 eV, of values near zero (0.02 eV without RPBE)"}, "reaction_energy_eV": {"rev-vdW-DF2": -0.45, "r²SCAN+rVV10": -0.46, "optB88-vdW": -0.44, "RPBE": -0.39, "range": "0.07 eV, 16% of their mean size (0.02 eV without RPBE)", "signs": "agree"}, "rates": {"about": "By transition-state theory, at kT/h over the highest in free energy of the top and the two sides, with no tunnelling, diffusion or count of equivalent paths. Where two fragments meet, a constant is per site, and is to be multiplied by both coverages. The adsorbate's atoms vibrate harmonically on a rigid slab, with imaginary modes and those under 50 cm⁻¹ raised to that, which understates the entropy of what is loosely bound.", "°C": [200, 300, 400], "forward": {"rev-vdW-DF2_zero_point_change_to_the_top_eV": -0.09, "rev-vdW-DF2_prefactor_over_the_top_at_300_°C_per_s": "9.4e+12", "log10_rate_constant_per_s": {"rev-vdW-DF2": [13.0, 13.1, 13.1], "r²SCAN+rVV10": [13.0, 13.1, 13.1], "optB88-vdW": [12.9, 12.9, 13.0], "RPBE": [12.8, 12.9, 13.0], "range": [0.2, 0.2, 0.1], "range_without_RPBE": [0.1, 0.2, 0.1]}}, "backward": {"rev-vdW-DF2_zero_point_change_to_the_top_eV": 0.01, "rev-vdW-DF2_prefactor_over_the_top_at_300_°C_per_s": "5.4e+12", "log10_rate_constant_per_s": {"rev-vdW-DF2": [7.0, 8.1, 8.8], "r²SCAN+rVV10": [6.9, 8.0, 8.7], "optB88-vdW": [6.9, 8.0, 8.7], "RPBE": [7.4, 8.4, 9.0], "range": [0.5, 0.4, 0.3], "range_without_RPBE": [0.1, 0.1, 0.1]}}}, "in_rev-vdW-DF2": {"apart": {"cyclo[CH2CH2CH2CH2CH]*": "C to 2 Ru; H to 1 Ru (×2); C to 1 Ru", "cyclo[CH2CH2CH2CHCH]*": "C to 1 Ru; C to 2 Ru; H to 1 Ru", "H*": "H to 2 Ru"}, "along_the_path": {"before": {"eV_against_the_top_on_the_structures_mesh": -0.07, "parting_C12–H14_Å": 1.23, "bonded": "C to 2 Ru; H to 1 Ru (×2); C to 1 Ru"}, "top": {"eV_against_the_top_on_the_structures_mesh": 0.0, "parting_C12–H14_Å": 1.51, "bonded": "C to 2 Ru; H to 1 Ru (×2); C to 1 Ru"}, "after": {"eV_against_the_top_on_the_structures_mesh": -0.53, "parting_C12–H14_Å": 2.46, "bonded": "C to 2 Ru; H to 1 Ru; C to 1 Ru; H to 1 Al and 2 Ru"}}, "at_the_top": {"bonds_to_the_slab_Å": {"C1–Ru(s)": [2.25, 2.37], "H2–Ru(s)": [1.92], "C12–Ru(s)": [2.26], "H14–Ru(s)": [1.68]}, "own_bonds_Å": {"C1–H2": 1.17, "C1–C3": 1.54, "C3–C6": 1.53, "C6–C9": 1.53, "C1–C12": 1.47, "C9–C12": 1.53}, "bader_charge_e": -0.34, "bader_charges_e": {"C1": -0.27, "C3": 0.02, "C6": 0.04, "C9": 0.05, "C12": -0.08}, "work_function_eV": {"clean": 4.91, "with_it": 4.08}, "d_band_centre_of_the_bonded_atoms_when_clean_eV": -0.83, "largest_move_of_a_slab_atom_Å": 0.28, "wavenumbers_cm-1": "749i 61 79 106 172 225 254 344 470 557 593 698 819 835 876 894 906 963 1012 1018 1083 1110 1126 1157 1205 1228 1259 1279 1295 1319 1421 1425 1437 1819 2240 2864 2915 2923 2930 2984 3002 3004", "structure_Å": "C1 0.00 0.00 1.92; H2 -1.05 -0.50 1.93; C3 1.00 -0.77 2.82; H4 1.56 -1.57 2.31; H5 0.40 -1.27 3.61; C6 1.90 0.31 3.42; H7 2.71 0.55 2.71; H8 2.36 0.00 4.36; C9 0.96 1.52 3.58; H10 0.39 1.44 4.52; H11 1.49 2.48 3.59; C12 -0.04 1.38 2.42; H13 -1.02 1.84 2.59; H14 0.50 2.47 1.53; Ru(s) 0.54 1.39 0.24; Ru(s) -1.15 -0.93 0.06"}}, "run_times": ["a search for a fragment's poses with the learned potential PET-MAD (78 atoms): 461 s on 16 vCPUs (Intel Xeon).", "a search for a step's saddles with the learned potential PET-MAD (78 atoms): 625 s on 16 vCPUs (AMD EPYC).", "rev-vdW-DF2 search for a saddle and its ends in our DFT code, with the learned potential PET-MAD choosing the steps, 2 runs (78 atoms): 313 to 777 s each on 16 vCPUs (Intel Xeon).", "rev-vdW-DF2 relaxation of a slab in our DFT code (64 atoms): 22 s on 16 vCPUs (AMD EPYC).", "rev-vdW-DF2 single point on a slab in our DFT code, with a search for lower electronic states, 3 runs (64 to 78 atoms): 15 to 615 s each on 16 vCPUs (AMD EPYC, Intel Xeon).", "r²SCAN+rVV10 single point on a slab in our DFT code, with a search for lower electronic states, 2 runs (64 to 78 atoms): 195 to 202 s each on 16 vCPUs (Intel Xeon).", "optB88-vdW single point on a slab in our DFT code, with a search for lower electronic states, 2 runs (64 to 78 atoms): 29 to 41 s each on 16 vCPUs (AMD EPYC).", "RPBE single point on a slab in our DFT code, with a search for lower electronic states, 2 runs (64 to 78 atoms): 24 s each on 16 vCPUs (AMD EPYC).", "searches for saddles and their ends with a learned potential, and not DFT (78 atoms): 9 s on one shared H100.", "rev-vdW-DF2 force constants of an adsorbate by finite differences in our DFT code, 3 runs (78 atoms): 341 to 527 s each on 16 vCPUs (AMD EPYC, Intel Xeon)."]}